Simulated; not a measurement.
{"formula": "Mn(PO4)(OH)", "space_group": "P-1", "property": "relaxed structure and formation energy", "method": {"name": "r²SCAN+U (U = 1.7 eV on Mn)", "program": "dft", "known_error": "On oxides and halides with a U in our tests, it missed measured formation enthalpies by 0.03 eV per atom and volumes by 1% on average. Its competing phases and elements may have used any of our builds. Put on one zero, their energies agreed within 0.13 meV per atom in nine of ten, but about one magnetic run in fifty ended in another state."}, "notes": ["A learned potential took the relaxation's first steps, and DFT finished it. No distortion of lower symmetry was looked for, except any that an order of spins or orbitals brings, so the crystal may be unstable against one.", "The hull is built from a list of measured and predicted phases of these elements, in the same method. Most of those were relaxed by a learned potential and then loosely by DFT, which in a few left the potential's cell as it was.", "The energies of the metals with a U, and of O₂, F₂ and Cl₂, each have a shift that is fitted to measured formation enthalpies.", "A label such as Mn1 counts that element's sites, in the structure's order.", "The formation energy is relative to Mn's fitted energy, H₂ molecules, black P (measured enthalpies usually start from red P or else from white P, which lies higher) and O₂'s fitted energy.", "Our list of phases has no other structure of this formula, so none was compared.", "In our tests on oxides, the gap in r²SCAN with a U missed measured ones by 0.5 eV on average, and was about as often too wide as too narrow.", "r²SCAN+U can choose the wrong magnetic order, or give one to a crystal that really has none."], "structure": {"cell": {"a": 5.094, "b": 5.094, "c": 7.023, "alpha": 106.29, "beta": 107.32, "gamma": 100.7}, "sites": [["Mn", "1a", 0, 0, 0], ["Mn", "1b", 0, 0, 0.5], ["H", "2i", 0.3102, 0.9294, 0.3028], ["P", "2i", 0.3231, 0.6742, 0.7553], ["O", "2i", 0.1096, 0.6876, 0.8689], ["O", "2i", 0.1032, 0.9103, 0.2547], ["O", "2i", 0.2461, 0.3721, 0.5935], ["O", "2i", 0.3193, 0.8931, 0.6383], ["O", "2i", 0.3694, 0.2467, 0.0848]], "relaxed_in": "r²SCAN+U (U = 1.7 eV on Mn)", "before_relaxation": {"source": "a calculated one from the Alexandria database", "space_group": "P-1", "cell": {"a": 5.164, "b": 5.191, "c": 7.174, "alpha": 106.57, "beta": 107.62, "gamma": 100.25}, "sites": [["Mn", "1a", 0, 0, 0], ["Mn", "1b", 0, 0, 0.5], ["H", "2i", 0.3215, 0.9547, 0.3096], ["P", "2i", 0.3232, 0.6729, 0.7561], ["O", "2i", 0.1099, 0.6865, 0.8667], ["O", "2i", 0.11, 0.912, 0.2564], ["O", "2i", 0.2506, 0.3717, 0.5995], ["O", "2i", 0.3202, 0.8867, 0.6384], ["O", "2i", 0.3702, 0.2471, 0.0849]]}}, "values": {"formation_energy_eV_per_atom": -1.971, "energy_above_hull_meV_per_atom": 9, "band_gap_eV": 1.49, "gap_is_direct": false, "least_direct_gap_eV": 1.51, "density_g_per_cm3": 3.47, "volume_Å3_per_atom": 9.98, "magnetic_order": "ferromagnetic", "kind_of_order_is_decided_in_this_method": true, "net_moment_μB_per_formula_unit": 3.0, "dimensions_of_bonding": 3, "is_polar": false, "nearest_neighbours_Å": {"H–O": 0.98, "P–O": 1.53, "Mn–O": 1.87}, "neighbours": {"Mn1 and Mn2": "6 O at 1.87 to 1.92 Å [MnO₆ octahedron]", "H": "1 O at 0.98 Å, facing 1 O at 1.80 Å (O–H···O 154°)", "P": "4 O (3 at 1.53 and 1 at 1.56 Å)", "O1, O3, O4 and O5": "1 P at 1.53 to 1.56 Å and 1 Mn at 1.87 to 1.89 Å (P–O–Mn 128 to 142°)", "O2": "1 H at 0.98 Å and 2 Mn at 1.91 and 1.92 Å (Mn–O–Mn 133°)"}, "shortest_distances_of_other_pairs_Å": {"Mn–Mn": 3.51}, "lowest_mixture_of_other_formulas": [{"formula": "MnPO4·H2O", "space_group": "C2/c", "share_of_atoms": 0.562, "formation_energy_eV_per_atom": -1.959}, {"formula": "MnPO4", "space_group": "P2_1/c", "share_of_atoms": 0.375, "formation_energy_eV_per_atom": -2.34, "structure_is_by_analogy": true}, {"formula": "O2", "share_of_atoms": 0.062}], "energy_above_that_mixture_meV_per_atom": 9}, "notes_on_the_results": {"notes": ["Through its 6 O, each Mn shares corners with 2 Mn (Mn–O–Mn 133°) and 4 P. Through its 4 O, P shares corners with 4 Mn.", "The gap depends on the magnetic order: on the k-points of the final runs in r²SCAN+U, an order with opposed spins at +1.1 meV per Mn has a gap about 0.3 eV wider than the given order's.", "Occupations of the d shells' natural orbitals, out of 1 for each spin, with U = 1.7 eV on Mn: Mn1, majority 0.99 × 3, 0.47, 0.46 and minority 0.31, 0.30, 0.14, 0.12, 0.10; Mn2, majority 0.99 × 3, 0.48, 0.46 and minority 0.31, 0.30, 0.14, 0.13, 0.09.", "The band gap is indirect, from Γ to the zone-boundary point k = (0.5, 0, 0). Both edges of the gap belong to the majority spin. The least direct gap within one spin lies at Γ. Here k is in the reciprocal axes of the conventional cell."]}, "run_times": {"relaxation_and_ground_state": ["The learned potential PET-OMat, first guess at the structure, which DFT may not use (16 atoms): 11 s on 4 vCPUs (AMD EPYC).", "r²SCAN+U single point, 24 runs (spin-polarised): from 4 s (16 atoms, 96 k-points, light settings) to 52 s (32 atoms, 144 k-points) on 16 vCPUs, summing to 5.3 min.", "r²SCAN+U single point (16 atoms, 72 k-points, light settings): 11 s on 4 vCPUs (Intel Xeon).", "r²SCAN+U relaxation, 3 runs (spin-polarised): from 14 s (16 atoms, 72 k-points, 7 steps) to 31 s (32 atoms, 36 k-points, 6 steps) on 16 vCPUs, summing to 70 s.", "r²SCAN+U single point with band energies, 2 runs (16 atoms, 288 k-points, spin-polarised): 25 s (bands at 196 k-points) and 30 s (bands at 21 k-points) on 16 vCPUs (Intel Xeon).", "Together these used 2.0 vCPU-hours."]}}